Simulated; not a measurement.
{"formula": "MgMnN2", "space_group": "R-3m", "property": "magnetocrystalline anisotropy and orbital moments", "method": {"name": "r²SCAN with spin–orbit coupling, in the projected form, by second variation", "program": "dft", "known_error": "On insulators with first-row d³ or high-spin d⁵ ions in our tests, it missed the measured anisotropy by up to 0.35 meV per magnetic atom. On eight of those in the DFT code, second variation missed by up to 0.13 meV, which was half of that crystal's measured value, and gave the wrong sign for one with a tiny anisotropy. r²SCAN has no unique form for spins that can tilt. On 60 random magnets with small cells, in the DFT code but with older PAW data and coarser k-meshes, the spin–orbit part in its multicollinear form, which we trust less, differed from the projected form's by a median of 21%, and had the other sign for 6. In the projected form, second variation came within 10% of self-consistent runs for 56 of the 58 of those that had both."}, "notes": ["These values belong to the calculated collinear order, which may well not be the real one, and another order would have others.", "The anisotropy is for 0 K, and includes the dipolar energy. We haven't tested the orbital moments against measurements.", "The remaining notes are on the crystal's structure and ground state.", "r²SCAN can choose the wrong magnetic order, or give one to a crystal that really has none."], "caution": "The crystal's structure or ground state is in some doubt; see the notes after the results.", "values": {"anisotropy_constant_MJ_per_m3": 0.069, "anisotropy_energy_meV_per_magnetic_atom": 0.016, "easy_axis": "[0.50 1 0.20]", "hard_axis": "a", "direction_is_clear_of_the_known_error": false, "orbital_moments_μB": {"spins along [0.50 1 0.20]": {"Mn": -0.01}, "spins along [0.50 1 −0.15]": {"Mn": -0.009}}}, "structure": {"cell": {"a": 2.92, "c": 14.7}, "sites": [["Mg", "3a", 0, 0, 0], ["Mn", "3b", 0, 0, 0.5], ["N", "6c", 0, 0, 0.2413]], "relaxed_in": "r²SCAN", "starting_structure": "a calculated one from the Materials Project"}, "ground_state": {"method": "r²SCAN", "program": "dft", "energy_above_hull_meV_per_atom": 0, "magnetic_order": "antiferromagnetic"}, "notes_on_the_results": {"notes": ["In the calculated order, spins are opposed in 2/3 of the Mn–Mn pairs at 2.92 Å. The real crystal's pattern can be another.", "Spin–orbit coupling is added to the collinear state by second variation. In r²SCAN the spin moments within atomic spheres are Mn ±2.55 μB. Without spin–orbit coupling, and on a rough k-mesh, the gap is about 1.3 eV.", "The easiest direction comes out as [0.50 1 0.20]. Spins along [0.50 1 −0.15] cost 0.0155 meV per magnetic atom more, and along a, the hardest, 0.0512. The barrier between the first two is K = 0.069 MJ/m³, to within about 0.001 from the k-points and their smearing. K is less than semilocal functionals usually miss by in an insulator, so which direction is easier isn't settled. The order has less symmetry than the crystal, and this is for the domain whose spins are reversed by the shortest step along [110] and kept by that along a.", "In meV per magnetic atom, the energy along [0.50 1 −0.15] less that along [0.50 1 0.20] is made of +0.0157 from spin–orbit coupling in second variation and −0.0001 from the dipolar fields between the atoms (without a sample's shape). Half the change in each element's spin–orbit energy is Mg +0.0000, Mn +0.0159, N −0.0001. That splits what two elements cause together equally between them, and would add up to the first part if second order were exact.", "Orbital moments are means over a site's atoms, projected on orthogonalised (Löwdin) atomic orbitals, in second variation, and positive where parallel to the atom's spin.", "The dipolar part is summed over the spin density of the run without spin–orbit coupling. It leaves out each atom's field on itself, taking an atom to be all the points that lie nearest to it.", "In its projected form, r²SCAN sees the spin density only along the direction that is being tested, so a tilt of the spins away from that direction has no exchange field.", "The finest k-mesh has 576 points, with a smearing of 0.05 eV. The directions are compared by their free energies at that smearing. The PAW data and the cutoff, of 561 eV, are the defaults of the DFT code.", "The remaining notes are on the crystal's structure and ground state.", "A non-collinear magnetic order, of which none was calculated, is likely to be lower.", "In its magnetic order, a distortion strains the crystal by up to 0.2% and shifts atoms by up to 0.02 Å, which is averaged out in the structure that is given.", "Without a U, the gap in r²SCAN of a compound with moments on an open d shell can be several times too narrow."]}, "run_times": {"this_property": ["r²SCAN single point (16 atoms, 72 k-points, spin-polarised): 8 s on 4 vCPUs (Intel Xeon).", "NumPy and SciPy, dipolar sum over the spin density: 5 s on 4 vCPUs (Intel Xeon).", "r²SCAN single point with force-theorem magnetic anisotropy, continued from the converged state (16 atoms, 72 k-points, 576-point k-mesh for the non-self-consistent bands, spin-polarised): 2.2 min on 4 vCPUs (Intel Xeon).", "Together these used 9.7 vCPU-minutes."]}}